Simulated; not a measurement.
{"formula": "Pd8Se", "space_group": "P-62m", "property": "relaxed structure and formation energy", "method": {"name": "r²SCAN", "program": "dft", "known_error": "On alloys and other crystals with few anions or none in our tests, it missed measured formation enthalpies by 0.05 eV per atom and volumes by 1.5% on average. Its competing phases and elements may have used any of our builds. Put on one zero, their energies agreed within 0.13 meV per atom in nine of ten, but about one magnetic run in fifty ended in another state."}, "notes": ["A learned potential took the relaxation's first steps, and DFT finished it. No distortion of lower symmetry was looked for, except any that an order of spins or orbitals brings, so the crystal may be unstable against one.", "The hull is built from a list of measured and predicted phases of these elements, in the same method. Most of those were relaxed by a learned potential and then loosely by DFT, which in a few left the potential's cell as it was.", "In our tests the cohesive energies of 22 transition metals missed by 0.4 eV per atom on average, and a compound carries its elements' errors in proportion.", "The states at the Fermi level are averaged over about 0.1 eV.", "A label such as Pd1 counts that element's sites, in the structure's order.", "The formation energy is relative to fcc Pd (ferromagnetic in r²SCAN, unlike the real metal; the moments lower that metal by about 10 meV per Pd atom) and trigonal Se.", "Our list of phases has no other structure of this formula, so none was compared."], "caution": "Some of these results are doubtful; see the notes after them.", "values": {"formation_energy_eV_per_atom": 0.026, "energy_above_hull_meV_per_atom": 122, "cohesive_energy_eV_per_atom": 3.9, "band_gap_eV": 0.0, "states_at_fermi_level_per_eV_per_atom": 1.11, "unenhanced_sommerfeld_coefficient_mJ_per_K2_per_mol_of_atoms": 2.61, "density_g_per_cm3": 11.18, "volume_Å3_per_atom": 15.36, "magnetic_order": "ferromagnetic", "kind_of_order_is_decided_in_this_method": true, "net_moment_μB_per_formula_unit": 1.16, "dimensions_of_bonding": 3, "is_polar": false, "nearest_neighbours_Å": {"Pd–Se": 2.59, "Pd–Pd": 2.68}, "neighbours": {"Pd1": "11 Pd (3 at 2.68, 6 at 2.77 and 2 at 2.84 Å)", "Pd2": "2 Se at 2.59 Å and 10 Pd at 2.68 to 2.93 Å", "Pd3": "1 Se at 2.76 Å and 12 Pd at 2.77 to 2.93 Å", "Se": "9 Pd (6 at 2.59 and 3 at 2.76 Å) and 2 Se at 2.84 Å"}, "lowest_mixture_of_other_formulas": [{"formula": "Pd4Se", "space_group": "P-42_1c", "share_of_atoms": 0.556, "formation_energy_eV_per_atom": -0.174, "structure_is_from": "the Materials Project"}, {"formula": "Pd", "share_of_atoms": 0.444}], "energy_above_that_mixture_meV_per_atom": 122}, "structure": {"cell": {"a": 7.498, "c": 2.839}, "sites": [["Pd", "2c", "1/3", "2/3", 0], ["Pd", "3f", 0.2895, 0, 0], ["Pd", "3g", 0.6314, 0, 0.5], ["Se", "1b", 0, 0, 0.5]], "relaxed_in": "r²SCAN", "before_relaxation": {"source": "a calculated one from the Open Quantum Materials Database", "space_group": "P-62m", "cell": {"a": 7.545, "c": 2.85}, "sites": [["Pd", "2c", "1/3", "2/3", 0], ["Pd", "3f", 0.289, 0, 0], ["Pd", "3g", 0.633, 0, 0.5], ["Se", "1b", 0, 0, 0.5]]}}, "notes_on_the_results": {"notes": ["DFT often gives a metal weak moments that the real one lacks, so this one's may not be real."]}, "run_times": {"relaxation_and_ground_state": ["The learned potential PET-MAD, first guess at the structure, which DFT may not use (9 atoms): 12 s on 4 vCPUs (AMD EPYC).", "r²SCAN single point, 9 runs: from 11 s (9 atoms, 300 k-points, light settings) to 78 s (18 atoms, 150 k-points, spin-polarised, light settings) on 4 vCPUs (AMD EPYC), summing to 5.7 min.", "r²SCAN single point (18 atoms, 216 k-points, spin-polarised, light settings): 83 s on 16 vCPUs (AMD EPYC).", "r²SCAN relaxation (9 atoms, 325 k-points, spin-polarised, 5 steps): 13 s on 16 vCPUs (AMD EPYC).", "r²SCAN single point with band energies (9 atoms, 833 k-points, bands at 164 k-points, spin-polarised): 34 s on 16 vCPUs (AMD EPYC).", "Together these used 58 vCPU-minutes."]}}